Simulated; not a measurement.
{"formula": "RuP3O9", "space_group": "C2/c", "property": "refractive index and optical absorption", "method": {"name": "r²SCAN by independent particles, moved to HSE06's gap, without excitons, local fields, phonons or spin–orbit coupling", "program": "dft", "known_error": "We have no test on magnets, and in our tests on 54 other crystals with direct gaps over 1.2 eV, it missed the refractive index measured below the gap by 3% on average."}, "notes": ["The onsets share the error of HSE06's gap. In our one test on a magnet of a 4d or 5d metal HSE06's gap was about 2 eV wider than the measured one, and in 44 magnetic insulators of 3d metals it missed by 0.7 eV on average.", "The remaining notes are on the crystal's structure and ground state.", "A real form can lie above another if it is made at high pressure or temperature. DFT can also misrank two forms, as r²SCAN puts rutile above anatase, and hcp Co above bcc.", "r²SCAN can choose the wrong magnetic order, or give one to a crystal that really has none."], "caution": "Some of these results are doubtful; see the notes after them.", "structure": {"cell": {"a": 13.214, "b": 6.513, "c": 9.399, "beta": 126.77}, "sites": [["Ru", "4c", 0.25, 0.25, 0], ["P", "4e", 0, 0.4512, 0.25], ["P", "8f", 0.1141, 0.0947, 0.1809], ["O", "4a", 0, 0, 0], ["O", "8f", 0.0574, 0.3095, 0.1791], ["O", "8f", 0.0999, 0.4304, 0.9105], ["O", "8f", 0.1358, 0.0244, 0.8333], ["O", "8f", 0.2259, 0.1272, 0.1816]], "relaxed_in": "r²SCAN", "starting_structure": "a calculated one from the Materials Project"}, "values": {"refractive_index_at_long_wavelengths": 1.73, "electronic_permittivity": 2.98, "refractive_index_at_589_nm": 1.77, "refractive_index_at_589_nm_by_polarisation": {"along b": 1.74, "at 16° from c": 1.78, "at 53° from a": 1.79}, "birefringence_at_long_wavelengths": 0.038, "birefringence_at_589_nm": 0.046, "abbe_number": null, "onset_of_direct_absorption_at_1_per_μm_eV": 2.58, "onset_above_band_gap_eV": 0.02, "onset_of_direct_absorption_at_10_per_μm_eV": 3.71, "direct_absorption_at_589_nm_per_μm": 0, "efficiency_of_an_ideal_solar_cell_0.5_μm_thick_by_direct_absorption_percent": 6.9}, "ground_state": {"method": "r²SCAN", "program": "dft", "energy_above_hull_meV_per_atom": 16, "magnetic_order": "antiferromagnetic"}, "notes_on_the_results": {"notes": ["Every transition is moved up by 1.70 eV, which makes the least direct gap 2.57 eV, as in HSE06. That is also its band gap, to within 0.02 eV.", "The transition across r²SCAN's least direct gap is forbidden or nearly so: its Kane energy 2|p|²/m is under 0.01 eV. No transition at that point up to 3.0 eV higher has a mean Kane energy of 1 eV.", "Some polarisation reaches 1 per μm at 2.57 eV, and each has done so by 2.95 eV. But they don't all reach it at once until 3.73 eV.", "Up to 10 eV, the mean ε₂, smoothed, has 6 peaks, of which the lowest in energy and the most prominent are 0.43 at 2.7 eV, 0.55 at 3.7 eV, 1.3 at 5.6 eV and 2.6 at 7.7 eV.", "The mean index rises by 0.1214 from 656 to 486 nm, for an Abbe number of 6.3, which doesn't count, since the crystal absorbs at or near those wavelengths.", "Sunlight (AM1.5G) offers 5.5 mA/cm² above the band gap of 2.56 eV, of which a film 500 nm thick on a mirror, with no reflection at its front, absorbs 3.4. With only the radiative loss of a perfect absorber with that gap, a film's efficiency would be 6.9%. That is as uncertain as the absorption near the edge.", "The shift exceeds the gap that it corrects, so the strength of the absorption near the edge is uncertain. Where that absorption is strong, the index is uncertain too, even at long wavelengths. In a magnet one shift for all transitions is crude, and those within an ion's own shell, which colour many such crystals, are missing.", "The remaining notes are on the crystal's structure and ground state.", "The crystal lies 16 meV per atom above another structure of this formula, one from the Materials Project in space group P-1.", "Without a U, the gap in r²SCAN of a compound with moments on an open d shell can be several times too narrow.", "The ground state leaves out spin–orbit coupling, which is strong on Ru, and can change or remove the moments, and with them the order and any gap."]}, "run_times": {"this_property": ["HSE06 single point with band energies (52 atoms, 12 k-points, bands at 6 k-points, spin-polarised): 79 s on 32 vCPUs (AMD EPYC).", "r²SCAN single point with independent-particle optics, 2 runs (52 atoms, 60 k-points, spin-polarised): 74 s (1 k-point for the optics, 85 empty bands) and 46 min (164 empty bands) on 16 vCPUs (AMD EPYC).", "Together these used 13 vCPU-hours."]}}